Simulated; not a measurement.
{"formula": "GaCr3TiSe8", "space_group": "R3m", "property": "electronic permittivity and Born charges", "method": {"name": "HSE06 perturbation theory, with the ions held, on the structure from r²SCAN, in its magnetic order", "program": "dft", "known_error": "In our tests of HSE06 on 15 magnetic insulators, beside four in which it gave no value or didn't finish, the electronic permittivity was typically 6% from the measured one, and no crystal's mean error was much over 10%, except in two compounds of Eu, whose values were 20 and 51% too high."}, "notes": ["The structure's stability wasn't tested in HSE06.", "The remaining notes are on the crystal's structure and ground state.", "r²SCAN can choose the wrong magnetic order, or give one to a crystal that really has none."], "caution": "Some of these results are doubtful; see the notes after them.", "structure": {"cell": {"a": 7.411, "c": 17.917}, "sites": [["Ga", "3a", 0, 0, 0], ["Cr", "9b", 0.1587, 0.8413, 0.4576], ["Ti", "3a", 0, 0, 0.6002], ["Se", "3a", 0, 0, 0.3786], ["Se", "3a", 0, 0, 0.8647], ["Se", "9b", 0.153, 0.847, 0.7085], ["Se", "9b", 0.1675, 0.8325, 0.2026]], "relaxed_in": "r²SCAN", "starting_structure": "a guess, made by putting other elements into another crystal's structure, and relaxing or resizing it with learned potentials"}, "values": {"electronic_permittivity": null, "refractive_index": null, "principal_refractive_indices": null, "birefringence": null, "reflectance_below_the_gap": null, "electronic_polarisability_Å3_per_formula_unit": null, "electronic_permittivity_tensor": null, "born_charges_e": null}, "ground_state": {"method": "r²SCAN", "program": "dft", "energy_above_hull_meV_per_atom": 0, "magnetic_order": "antiferromagnetic", "kind_of_order_is_decided_in_this_method": false}, "notes_on_the_results": {"notes": ["The numbers that follow are only as calculated, and are too unsure to count as results. The response to a field didn't converge with the k-points of our usual mesh, and a run on a finer one gave no result.", "Electronic permittivity ε∞, with the ions held: 9.17 in the plane of a and b and 9.01 along c, with a mean of 9.12. Well below the gap and above the vibrations, the mean gives a refractive index of 3.019, and the birefringence is 0.027, with the lower index for a field along c.", "Born charges in e, as means over directions, with their range over an element's sites: Ga +2.88, Cr +1.80, Ti +3.42, Se −2.01 to −1.04.", "Where the gap without exact exchange is narrow or closed, as it is here, HSE06's electronic permittivity can be far off.", "The remaining notes are on the crystal's structure and ground state.", "The magnetic order is undecided, since the lowest states are too close to rank with confidence.", "The gap depends on the order: in r²SCAN and on the same k-points, another state, with a net moment of 9.0 μB per formula unit, has a gap that is 0.47 eV narrower.", "Without a U, the gap in r²SCAN of a compound with moments on an open d shell can be several times too narrow."]}, "run_times": {"this_property": ["HSE06 single point (26 atoms, 25 k-points, spin-polarised): 1.8 min on 16 vCPUs (AMD EPYC).", "HSE06 DFPT permittivity and Born charges with their ground state (26 atoms, 25 k-points, spin-polarised): 1.7 h on 32 vCPUs (AMD EPYC).", "PBEsol+U single point (26 atoms, 25 k-points, spin-polarised): 23 s on 4 vCPUs (AMD EPYC).", "PBEsol+U single point (26 atoms, 108 k-points, spin-polarised): 31 s on 16 vCPUs (AMD EPYC).", "PBEsol+U single point with band energies, 2 runs (26 atoms, 108 k-points, spin-polarised): 25 s (bands at 3 k-points) and 66 s (bands at 46 k-points) on 16 vCPUs (AMD EPYC).", "HSE06 DFPT permittivity and Born charges with their ground state, unfinished (26 atoms, 64 k-points, spin-polarised): 10 h on 32 vCPUs (AMD EPYC).", "Together these used 376 vCPU-hours."]}}